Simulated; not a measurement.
{"material": "amorphous Sn₄₁In₂₉Ga₂₃Zr₇ oxide", "family": "amorphous oxide semiconductors", "design": {"base": "Sn", "second": "In", "second_percent": 29, "third": "Zr", "third_percent": 7, "fourth": "Ga", "fourth_percent": 23}, "nominal_atomic_percent": {"Ga": 8.39, "In": 10.58, "O": 63.5, "Sn": 14.96, "Zr": 2.55}, "method": "One cell of this glass, which learned potentials quenched from the melt and DFT then relaxed. One cell's values scatter about the glass's. Springs kept the hot anions from pairing. So fast a quench leaves more disorder than a real glass has, and the composition may really crystallise or unmix. VASP then calculated the cells in r²SCAN+rVV10 at one k-point, without spin. A cell counts as relaxed if no force is over 0.15 eV/Å. A learned potential proposes how the ions follow a strain or a field, and directions in which it slides are pinned. That can leave one cell's modulus a fifth too high. The moduli are Voigt's averages, an upper bound. Neighbours are counted within 1.32 times the cation's usual distance to its three nearest anions, and their means are over the cations. The mean bond length averages each kind of bond's median. The formation energy is from the elements' crystals and molecules, whose runs had their own cutoff and k-meshes, with no correction. The electrons' responses are plain r²SCAN's. ε∞ is from our DFT code, by perturbation theory on a 3×3×3 mesh, with the cells as VASP had relaxed them. The ions' part of κ is VASP's, with Born charges from a finite field at one k-point. The spectrum is VASP's, of independent electrons on a 3×3×3 mesh, with the empty bands raised by HSE06's shift. Tauc's line is fitted where α is 30,000 to 200,000 per cm, and no gap is given where it ends well below the cells' lowest transitions. The index is at 633 nm, from our DFT code's ε∞, with that spectrum's dispersion.", "check_against_measurements": {"summary": "Against measurements on dense films and bulk glasses of oxides and oxynitrides, this method's mean error, and its root-mean-square error in a change, were: density 1% low and 5% (45 cases); Young's modulus 18% low and 21% (29 cases); index 1% high and 3% (34 cases); dielectric constant κ 3% low and 37% (76 cases); Tauc gap 13% low and 23% (31 cases, and 1 with no value). Over amorphous materials of all sorts, they were 1% high and 2% for 50 bond lengths, and 1% high and 13% for 53 coordination numbers. No formation energy or thermal conductivity was compared. Those cases had ε∞ from VASP's finite field at one k-point, so the index and κ with our DFT code's ε∞ haven't been compared with measurements.", "properties": {"density": {"bar": "met", "least_change_taken_as_resolved": "12%"}, "Young's modulus": {"bar": "missed, with an error in a change of 21% (23% among films), against a bar of 11% and 64% for predicting no change", "least_change_taken_as_resolved": "26%"}, "refractive index": {"bar": "missed, with an error in a change of 4.1% among films, against a bar of 3.5% and 19% for predicting no change", "least_change_taken_as_resolved": "7%"}, "dielectric constant κ": {"bar": "missed, with an error in a change of 37% (45% among films), against a bar of 15% and 90% for predicting no change", "least_change_taken_as_resolved": "57%"}, "mean bond length": {"bar": "missed, with an error in a change of 2.7% among films, against a bar of 2% and 22% for predicting no change", "least_change_taken_as_resolved": "4%"}, "mean coordination number": {"bar": "missed, with an error in a change of 13% (15% among films), against a bar of 10% and 69% for predicting no change", "least_change_taken_as_resolved": "17%"}}}, "atoms_in_the_cell": {"Ga": 9, "In": 11, "O": 64, "Sn": 15, "Zr": 2}, "density_g_per_cm3": 6.27, "youngs_modulus_gpa": 112.229, "mean_coordination": 5.432, "mean_bond_length_angstrom": 2.059, "formation_energy_ev_per_atom": -1.91, "static_dielectric_constant": 14.986, "refractive_index": 2.095, "bulk_modulus_gpa": 95.88, "shear_modulus_gpa": 43.002, "electronic_dielectric_constant": 4.193, "hse06_gap_between_levels_at_gamma_ev": 2.638, "failures": [], "structure_from_the_learned_potential": {"cubic_cell_side_angstrom": 10.911, "positions_angstrom": {"Ga": [[9.202, 10.416, 4.349], [4.747, 3.672, 2.099], [2.452, 0.143, 9.415], [7.642, 3.259, 1.513], [9.184, 7.663, 6.829], [5.661, 8.807, 3.196], [8.81, 2.672, 7.297], [7.02, 0.065, 0.997], [6.987, 0.793, 8.891]], "In": [[0.874, 7.19, 10.213], [2.062, 3.774, 9.051], [5.619, 5.602, 10.598], [3.927, 8.073, 9.21], [7.986, 6.025, 4.06], [7.334, 8.337, 9.573], [8.573, 7.937, 1.594], [9.775, 1.97, 10.724], [3.835, 10.267, 1.153], [3.217, 1.872, 4.436], [10.343, 5.112, 1.572]], "O": [[2.688, 0.513, 2.874], [5.978, 0.781, 10.49], [1.125, 2.277, 4.718], [6.976, 7.519, 2.945], [9.039, 1.547, 3.93], [3.681, 3.269, 6.292], [7.794, 6.405, 0.18], [0.176, 4.886, 4.347], [10.619, 6.678, 6.109], [0.919, 2.705, 10.503], [5.695, 10.476, 2.192], [10.421, 8.338, 0.373], [8.039, 10.125, 8.559], [9.803, 0.986, 7.019], [9.327, 9.7, 2.639], [1.216, 6.266, 1.992], [1.2, 8.987, 2.63], [10.651, 8.737, 7.529], [7.834, 6.445, 6.07], [5.945, 0.286, 7.346], [8.135, 1.488, 1.224], [10.54, 5.631, 10.516], [1.101, 0.197, 8.18], [5.531, 7.644, 10.351], [1.94, 0.04, 0.36], [3.914, 10.037, 9.919], [8.718, 4.218, 2.914], [0.562, 3.431, 2.199], [4.058, 8.487, 2.232], [3.916, 4.32, 9.852], [6.048, 3.613, 0.493], [2.995, 6.441, 3.804], [2.564, 0.266, 5.715], [8.886, 3.865, 0.225], [8.555, 9.098, 5.787], [1.929, 5.652, 5.904], [4.709, 5.475, 1.642], [1.695, 8.304, 5.248], [6.348, 3.013, 2.919], [9.715, 6.737, 2.987], [3.256, 1.783, 9.055], [8.466, 1.916, 9.005], [10.854, 1.032, 1.806], [8.83, 7.21, 8.623], [3.934, 6.88, 7.457], [7.201, 2.636, 6.204], [1.147, 5.717, 8.311], [2.847, 7.027, 10.821], [1.897, 8.452, 8.813], [5.522, 5.391, 5.4], [5.958, 2.573, 8.592], [6.665, 5.442, 8.711], [9.465, 4.315, 8.075], [3.704, 2.352, 1.115], [5.187, 1.434, 4.933], [5.29, 8.883, 4.966], [10.229, 10.876, 10.337], [0.028, 10.674, 4.973], [7.69, 9.407, 0.399], [6.269, 8.32, 7.634], [3.574, 3.711, 3.541], [7.329, 10.779, 4.539], [9.706, 3.412, 5.786], [1.036, 3.049, 7.382]], "Sn": [[0.822, 1.217, 6.415], [0.11, 4.714, 6.636], [1.763, 10.036, 4.214], [5.269, 2.18, 6.813], [3.179, 6.727, 1.831], [1.668, 1.924, 1.322], [6.629, 9.686, 6.157], [7.092, 1.829, 4.338], [10.046, 10.403, 8.414], [5.966, 6.411, 7.058], [8.73, 5.402, 9.58], [4.768, 2.49, 10.194], [10.37, 3.044, 3.872], [3.622, 5.004, 5.104], [10.874, 10.029, 1.291]], "Zr": [[0.858, 6.704, 4.006], [1.56, 7.463, 7.104]]}}, "structure_relaxed_by_dft": {"cubic_cell_side_angstrom": 10.891, "positions_angstrom": {"Ga": [[9.181, 10.401, 4.348], [4.729, 3.678, 2.098], [2.454, 0.124, 9.383], [7.623, 3.265, 1.509], [9.169, 7.643, 6.824], [5.652, 8.804, 3.223], [8.784, 2.673, 7.271], [7.026, 0.07, 1.02], [6.967, 0.797, 8.888]], "In": [[0.875, 7.186, 10.158], [2.049, 3.771, 9.019], [5.61, 5.595, 10.582], [3.953, 8.068, 9.172], [7.957, 5.988, 4.063], [7.321, 8.321, 9.564], [8.552, 7.919, 1.607], [9.763, 1.967, 10.704], [3.862, 10.272, 1.144], [3.2, 1.884, 4.432], [10.328, 5.117, 1.559]], "O": [[2.7, 0.509, 2.868], [5.969, 0.791, 10.498], [1.106, 2.257, 4.695], [6.958, 7.497, 2.964], [9.011, 1.532, 3.936], [3.675, 3.297, 6.29], [7.78, 6.375, 0.203], [0.192, 4.87, 4.318], [10.599, 6.671, 6.08], [0.926, 2.675, 10.466], [5.698, 10.486, 2.23], [10.409, 8.296, 0.388], [8.009, 10.102, 8.529], [9.762, 0.972, 6.973], [9.297, 9.688, 2.63], [1.221, 6.247, 1.981], [1.19, 8.949, 2.639], [10.639, 8.706, 7.548], [7.822, 6.429, 6.067], [5.902, 0.279, 7.347], [8.141, 1.497, 1.237], [10.537, 5.615, 10.479], [1.083, 0.21, 8.165], [5.526, 7.635, 10.353], [1.943, 0.024, 0.354], [3.943, 10.026, 9.895], [8.691, 4.214, 2.901], [0.547, 3.417, 2.17], [4.047, 8.506, 2.247], [3.897, 4.319, 9.832], [6.027, 3.612, 0.493], [2.994, 6.446, 3.792], [2.57, 0.27, 5.721], [8.868, 3.856, 0.206], [8.549, 9.089, 5.794], [1.921, 5.646, 5.886], [4.69, 5.483, 1.634], [1.713, 8.288, 5.232], [6.324, 3.017, 2.926], [9.693, 6.726, 3.0], [3.265, 1.774, 9.001], [8.471, 1.899, 8.983], [10.847, 1.015, 1.829], [8.816, 7.192, 8.623], [3.949, 6.815, 7.436], [7.17, 2.627, 6.191], [1.145, 5.721, 8.291], [2.842, 7.072, 10.798], [1.939, 8.477, 8.766], [5.539, 5.374, 5.353], [5.962, 2.581, 8.583], [6.657, 5.416, 8.698], [9.442, 4.319, 8.038], [3.694, 2.338, 1.11], [5.157, 1.425, 4.933], [5.276, 8.828, 5.004], [10.194, 10.84, 10.332], [0.045, 10.629, 4.964], [7.674, 9.387, 0.404], [6.245, 8.29, 7.639], [3.547, 3.719, 3.534], [7.29, 10.744, 4.541], [9.663, 3.426, 5.749], [1.028, 3.041, 7.35]], "Sn": [[0.81, 1.203, 6.394], [0.109, 4.706, 6.598], [1.788, 10.013, 4.205], [5.241, 2.173, 6.813], [3.174, 6.752, 1.823], [1.667, 1.912, 1.315], [6.618, 9.664, 6.175], [7.057, 1.812, 4.327], [10.017, 10.39, 8.399], [5.963, 6.376, 7.037], [8.718, 5.381, 9.566], [4.753, 2.488, 10.171], [10.339, 3.033, 3.847], [3.623, 5.022, 5.094], [10.861, 9.995, 1.295]], "Zr": [[0.848, 6.71, 3.983], [1.55, 7.456, 7.085]]}}, "run_times": ["r²SCAN response to a field in our DFT code, 4 runs (99 to 101 atoms): 26 to 35 s each on one H100."]}